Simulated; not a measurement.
{"formula": "Cd5Te4Se", "space_group": "P3m1", "property": "Seebeck coefficient against doping and temperature", "of": {"carriers": "electrons"}, "method": {"name": "Boltzmann equation at a constant relaxation time, on HSE06's bands with spin–orbit coupling, as our own script fitted them to its levels and r²SCAN's", "program": "The DFT code and BoltzTraP2 26.3.1", "known_error": "In our tests on 16 doped crystals with gaps under 1 eV in r²SCAN, it missed 66 measured coefficients by 20 μV/K in the median, and nine in ten by under 70. Our checks add no k-points between the lines that a note describes, so a value can occasionally be off by several times what they show, above all where many bands cross near an edge, as in a supercell."}, "notes": ["Each mass is that of one parabolic band with as many electrons and the same conductivity or Seebeck coefficient.", "While one sign of carrier conducts, the coefficient depends on how the relaxation time changes with energy, and not on its length. The second set of values has scattering in proportion to the density of states, which in doped crystals missed measurements by more, nearly always falling short, and sometimes had the wrong sign.", "The highest power factor is sought among the dopings of 10¹⁷ to 10²¹ per cm³ that give the coefficient the carriers' own sign, and leave the Fermi level within 0.5 eV of the gap.", "Doping only moves the Fermi level in the static crystal's bands, which is crude at 10²¹ per cm³. Phonon drag and polarons are left out, and whether the crystal can be so doped or so heated isn't calculated.", "The remaining notes are on the crystal's structure and ground state.", "Without spin–orbit coupling, a narrow gap in r²SCAN+rVV10 of a compound of Sb, Te, Hg or Tl can be too wide as well as too narrow.", "With spin–orbit coupling a gap in r²SCAN+rVV10 is usually too narrow, so it needn't be nearer the real one than the gap without."], "caution": "Some of these results are doubtful; see the notes after them.", "values": {"net_doping_per_cm3": [1e+18, 1e+19, 1e+20, 1e+21], "seebeck_coefficient_microvolt_per_K": {"300 K": [-236, -82, -17, null], "600 K": [-322, -140, -37, null], "900 K": [-369, -181, -56, null]}, "seebeck_coefficient_with_scattering_by_density_of_states_microvolt_per_K": {"300 K": [-181, -49, 2, null], "600 K": [-272, -104, -3, null], "900 K": [-326, -145, -11, null]}, "seebeck_coefficient_by_axis_microvolt_per_K": {"a": {"300 K": [-247, -93, -16, null], "600 K": [-336, -152, -34, null], "900 K": [-380, -191, -54, null]}, "c": {"300 K": [-205, -22, null, null], "600 K": [-260, -61, null, null], "900 K": [-293, -94, null, null]}}, "conductivity_over_relaxation_time_1e18_per_ohm_m_s": {"300 K": [0.18, 1.4, 7.6, null], "600 K": [0.15, 1.3, 7.7, null], "900 K": [0.13, 1.2, 7.6, null]}, "conductivity_over_relaxation_time_by_axis_1e18_per_ohm_m_s": {"a": {"300 K": [0.2, 1.8, 11, null], "600 K": [0.18, 1.7, 11, null], "900 K": [0.16, 1.6, 11, null]}, "c": {"300 K": [0.14, 0.69, null, null], "600 K": [0.081, 0.48, null, null], "900 K": [0.051, 0.35, null, null]}}, "undoped_seebeck_coefficient_microvolt_per_K": {"600 K": -432, "900 K": -306}, "undoped_seebeck_coefficient_with_scattering_by_density_of_states_microvolt_per_K": {"600 K": -691, "900 K": -497}, "undoped_seebeck_coefficient_by_axis_microvolt_per_K": {"a": {"600 K": -371, "900 K": -284}, "c": {"600 K": -778, "900 K": -475}}, "undoped_conductivity_over_relaxation_time_1e18_per_ohm_m_s": {"600 K": 0.00034, "900 K": 0.01}, "undoped_conductivity_over_relaxation_time_by_axis_1e18_per_ohm_m_s": {"a": {"600 K": 0.00043, "900 K": 0.014}, "c": {"600 K": 0.00015, "900 K": 0.0035}}, "undoped_carriers_of_each_sign_per_cm3": {"600 K": 1700000000000000.0, "900 K": 6.3e+16}, "fermi_level_above_the_conduction_band_bottom_eV": {"300 K": [0.0, 0.1, 0.5, null], "600 K": [-0.07, 0.08, 0.49, null], "900 K": [-0.16, 0.05, 0.48, null]}, "conductivity_mass_in_electron_masses": {"300 K": [0.16, 0.2, 0.37, null], "600 K": [0.19, 0.22, 0.37, null], "900 K": [0.22, 0.24, 0.37, null]}, "seebeck_mass_in_electron_masses": {"300 K": [0.13, 0.13, 0.12, null], "600 K": [0.13, 0.13, 0.13, null], "900 K": [0.13, 0.13, 0.14, null]}, "highest_power_factor_over_relaxation_time_1e10_W_per_m_K2_s": {"300 K": 1.2, "600 K": 2.5, "900 K": 3.8}, "doping_at_that_power_factor_per_cm3": {"300 K": 3e+18, "600 K": 7e+18, "900 K": 1e+19}, "seebeck_coefficient_at_that_power_factor_microvolt_per_K": {"300 K": -153, "600 K": -162, "900 K": -167}, "gap_of_these_bands_eV": 0.89}, "structure": {"cell": {"a": 4.546, "c": 37.244}, "sites": [["Cd", "1a", 0, 0, 0], ["Cd", "1a", 0, 0, 0.1928], ["Cd", "1a", 0, 0, 0.3853], ["Cd", "1a", 0, 0, 0.5902], ["Cd", "1a", 0, 0, 0.795], ["Cd", "1b", "1/3", "2/3", 0.0901], ["Cd", "1b", "1/3", "2/3", 0.2829], ["Cd", "1b", "1/3", "2/3", 0.4877], ["Cd", "1b", "1/3", "2/3", 0.6926], ["Cd", "1b", "1/3", "2/3", 0.8973], ["Te", "1a", 0, 0, 0.1167], ["Te", "1a", 0, 0, 0.3096], ["Te", "1a", 0, 0, 0.5144], ["Te", "1a", 0, 0, 0.7192], ["Te", "1a", 0, 0, 0.9239], ["Te", "1b", "1/3", "2/3", 0.412], ["Te", "1b", "1/3", "2/3", 0.6168], ["Te", "1b", "1/3", "2/3", 0.8216], ["Se", "1b", "1/3", "2/3", 0.019], ["Se", "1b", "1/3", "2/3", 0.2118]], "relaxed_in": "r²SCAN+rVV10", "starting_structure": "a calculated one from the Alexandria database"}, "ground_state": {"method": "r²SCAN+rVV10", "program": "dft", "energy_above_hull_meV_per_atom": 14, "magnetic_order": "none"}, "notes_on_the_results": {"notes": ["The bands are r²SCAN's, corrected by a fit to HSE06's own levels at 19 k-points. Near the edges the fit misses a point that is left out of it by about 2 meV, on average.", "The bands have a gap of 0.89 eV, against a gap of 0.56 eV in r²SCAN with spin–orbit coupling.", "The sums count the calculated bands' states within 1.2 eV of the band edges, with BoltzTraP2's limit on the Fermi function's argument (fd._FD_XMAX) set to 60. For the second set, our script finds the mean squared velocity at each energy in bins of 0.005 meV, on up to eight randomly shifted k-meshes.", "BoltzTraP2 interpolated the bands from 104 k-points that symmetry leaves distinct, and misses further points near the edges by about 1 meV. The crystal's lattice planes lie up to 37.2 Å apart, so each k-point near a band edge was put on a line of 16 across the zone, at right angles to those planes. As a check, the sums were repeated with lines of half as many, and with a Fourier series that is smoother from one line to the next, each time with other random shifts. That changes the given tables of Seebeck coefficients and conductivities by 3% or less, with a coefficient's size taken as at least 86 μV/K and at most 500. Any that it changes by over 5%, or doesn't give, is null, as is an axis's coefficient wherever its conductivity is. So is any mass or power factor that rests on one, or itself changes by over 10%, or whose best doping isn't settled.", "The undoped values hang on the gap, and the coefficient above all on the assumption that electrons and holes have the same relaxation time. At 600 and 900 K they hold only for a perfect crystal, since a real one's defects can outnumber so few carriers. At 300 K so few carriers cross the gap that they aren't given.", "A Seebeck coefficient is also null where the Fermi level would lie over 0.5 eV beyond the gap, which wasn't calculated.", "The values without an axis are for grains of all orientations side by side. It can conduct under 5% as well along c as it does at best, so the coefficient there is of little use, and a few carriers of the other sign can set it.", "The remaining notes are on the crystal's structure and ground state.", "The ground state's band edges weren't searched for again with spin–orbit coupling, so its gap with that may be too wide."]}, "run_times": {"this_property": ["r²SCAN single point, 2 runs (20 atoms): 27 s (25 k-points) and 45 s (64 k-points) on 4 vCPUs (AMD EPYC).", "r²SCAN single point with band energies (20 atoms, 49 k-points, bands at 37 k-points): 37 s on 16 vCPUs (AMD EPYC).", "r²SCAN single point with band energies (20 atoms, 49 k-points, bands at 6 k-points): 51 s on 4 vCPUs (AMD EPYC).", "r²SCAN+SOC single point with band energies, 5 runs (20 atoms, 49 k-points): from 38 s (bands at 4 k-points) to 2.0 min (bands at 27 k-points) on 16 vCPUs, summing to 7.0 min.", "Gaussian-process model of a hybrid's correction to the bands, 2 runs: 1 s each on 4 vCPUs (AMD EPYC).", "HSE06+SOC single point with band energies, 3 runs (20 atoms, 16 k-points, bands at 5 k-points, light settings): 35 to 65 min each on 8 vCPUs (Intel Xeon), summing to 2.7 h.", "r²SCAN+SOC single point with band energies, 2 runs (20 atoms, 49 k-points, bands at 44 k-points): 6.2 to 7.2 min each on 16 vCPUs (Intel Xeon).", "BoltzTraP2, band interpolation and Boltzmann transport, 3 runs (20 atoms, 38 bands): from 29 s (56 irreducible k-points) to 2.3 min (104 irreducible k-points) on 4 vCPUs (AMD EPYC), summing to 4.8 min.", "Together these used 28 vCPU-hours."]}}